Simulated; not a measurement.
{"formula": "ScFeRu2C", "space_group": "P4/mmm", "property": "electric field gradients and quadrupole couplings", "method": {"name": "r²SCAN", "program": "dft", "known_error": "In our tests on 74 crystals, none a known magnet or with a U, 83 quadrupole couplings lay typically 10% from the measured ones, but small ones can be far off, and in four salts with nearly degenerate d orbitals Fe's Mössbauer splittings were mostly 1.6 to 3 times too large."}, "notes": ["The gradients are for atoms at rest. Vzz is the tensor's principal value of largest size. A coupling is the size of eQVzz/h, for the isotope's tabulated quadrupole moment Q (Stone, IAEA, INDC(NDS)-0833, 2021).", "The gradients are those of the magnetic state, whose order, uneven filling of the orbitals or slight distortion can give a site a gradient or an asymmetry that the structure's symmetry forbids. Where it makes a site's atoms differ, the largest is given. An NQR line leaves out the hyperfine field of that order, which would split it.", "The remaining notes are on the crystal's structure and ground state.", "r²SCAN puts the magnetic metals Cr, Fe and Co too low in energy beside many of their compounds, so one that has been made can seem unstable, most of all where that element is among its competing phases.", "r²SCAN can give a metal moments that are too large, or that the real one lacks, and can choose the wrong order."], "caution": "Some of these results are doubtful; see the notes after them.", "structure": {"cell": {"a": 4.113, "c": 3.82}, "sites": [["Sc", "1a", 0, 0, 0], ["Fe", "1c", 0.5, 0.5, 0], ["Ru", "2e", 0, 0.5, 0.5], ["C", "1d", 0.5, 0.5, 0.5]], "relaxed_in": "r²SCAN", "starting_structure": "a calculated one from the Alexandria database"}, "values": {"sites": {"Sc": {"Vzz_1e21_V_per_m2": -1.53, "asymmetry": 0.0, "Vzz_axis": "along c", "isotope": "45Sc", "quadrupole_coupling_size_MHz": 8.11, "highest_NQR_line_MHz": 1.74}, "Fe": {"Vzz_1e21_V_per_m2": -13.5, "asymmetry": 0.0}, "Ru": {"Vzz_1e21_V_per_m2": -5.68, "asymmetry": 0.34, "isotope": "101Ru", "quadrupole_coupling_size_MHz": 63.2, "highest_NQR_line_MHz": 18.5}, "C": {"Vzz_1e21_V_per_m2": -0.15, "asymmetry": 0.0}}}, "ground_state": {"method": "r²SCAN", "program": "dft", "energy_above_hull_meV_per_atom": 38, "magnetic_order": "antiferromagnetic"}, "notes_on_the_results": {"notes": ["At Fe, Ru and C, a coarser mesh of k-points may change the gradient by up to a quarter, or by 0.04 × 10²¹ V/m² where it is small."]}, "run_times": {"this_property": ["r²SCAN single point with electric field gradients, 2 runs (10 atoms, spin-polarised): 47 s (1,408 k-points) and 98 s (2,940 k-points) on 16 vCPUs (AMD EPYC)."]}}